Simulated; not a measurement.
{"formula": "C8H20N10Ni", "space_group": "P2_1/c", "property": "electric field gradients and quadrupole couplings", "method": {"name": "r²SCAN+rVV10", "program": "our DFT code", "known_error": "In our tests on 74 crystals, 83 quadrupole couplings of various elements lay typically 10% from the measured ones, and within 25% four times in five, though small ones can be far off."}, "notes": ["The gradients are for atoms at rest. Vzz is the tensor's principal value of largest size. A coupling is the size of eQVzz/h, for the isotope's tabulated quadrupole moment Q (Stone, IAEA, INDC(NDS)-0833, 2021). A site's number counts its element's sites in the structure's order.", "The gradient at Ni is less sure than the known error says. In our repeats of gradients over 0.3 × 10²¹ V/m² that passed our other checks, our DFT code's and VASP's sizes differed by over a quarter at 17 of 48 sites of Ni and 12 of 44 of Ir, against 4% of all others.", "Our tests had no ²H, and no ¹⁴N in a molecule. Where water or a CH₃, NH₃ or NH₄ group turns, a measured coupling is an average, and can be far smaller.", "The remaining notes are on the crystal's structure and ground state.", "In a crystal of molecules, the gap in r²SCAN+rVV10 was typically 35 to 45% narrower than by G₀W₀ in our tests."], "structure": {"cell": {"a": 6.322, "b": 8.969, "c": 11, "beta": 98.18}, "sites": [["Ni", "2a", 0, 0, 0], ["C", "4e", 0.0353, 0.1079, 0.2457], ["C", "4e", 0.2634, 0.2266, 0.1284], ["C", "4e", 0.443, 0.6763, 0.9694], ["C", "4e", 0.4602, 0.6171, 0.7556], ["N", "4e", 0.0152, 0.594, 0.1374], ["N", "4e", 0.041, 0.5099, 0.3381], ["N", "4e", 0.1729, 0.2196, 0.2317], ["N", "4e", 0.2075, 0.1446, 0.029], ["N", "4e", 0.423, 0.1676, 0.6278], ["H", "4e", 0.0157, 0.1833, 0.4187], ["H", "4e", 0.1112, 0.0797, 0.8022], ["H", "4e", 0.1442, 0.5317, 0.1259], ["H", "4e", 0.2995, 0.1616, 0.9623], ["H", "4e", 0.3255, 0.5869, 0.955], ["H", "4e", 0.3411, 0.699, 0.7159], ["H", "4e", 0.3563, 0.717, 0.4678], ["H", "4e", 0.3777, 0.5145, 0.7724], ["H", "4e", 0.4319, 0.0934, 0.8102], ["H", "4e", 0.4629, 0.161, 0.4401]], "relaxed_in": "r²SCAN+rVV10", "starting_structure": "a measured one from the Crystallography Open Database"}, "values": {"sites": {"Ni": {"Vzz_1e21_V_per_m2": -14.4, "asymmetry": 0.4, "isotope": "61Ni", "quadrupole_coupling_size_MHz": 56.4, "highest_NQR_line_MHz": 28.9}, "C1": {"Vzz_1e21_V_per_m2": 2.43, "asymmetry": 0.49}, "C2": {"Vzz_1e21_V_per_m2": 2.21, "asymmetry": 0.52}, "C3": {"Vzz_1e21_V_per_m2": 2.92, "asymmetry": 0.13}, "C4": {"Vzz_1e21_V_per_m2": 3.12, "asymmetry": 0.19}, "N1": {"Vzz_1e21_V_per_m2": -8.76, "asymmetry": 0.22, "Vzz_axis": "at 80° to the line to its nearest atom, an H", "isotope": "14N", "quadrupole_coupling_size_MHz": 4.33, "highest_NQR_line_MHz": 3.48}, "N2": {"Vzz_1e21_V_per_m2": 4.21, "asymmetry": 0.57, "Vzz_axis": "at 41° to the line to its nearest atom, an H", "isotope": "14N", "quadrupole_coupling_size_MHz": 2.08, "highest_NQR_line_MHz": 1.86}, "N3": {"Vzz_1e21_V_per_m2": 6.91, "asymmetry": 0.66, "Vzz_axis": "at 31° to its shortest bond (to C)", "isotope": "14N", "quadrupole_coupling_size_MHz": 3.42, "highest_NQR_line_MHz": 3.12}, "N4": {"Vzz_1e21_V_per_m2": 4.64, "asymmetry": 0.55, "Vzz_axis": "at 37° to the line to its nearest atom, an H", "isotope": "14N", "quadrupole_coupling_size_MHz": 2.29, "highest_NQR_line_MHz": 2.03}, "N5": {"Vzz_1e21_V_per_m2": -10.3, "asymmetry": 0.04, "Vzz_axis": "at 78° to its shortest bond (to C)", "isotope": "14N", "quadrupole_coupling_size_MHz": 5.09, "highest_NQR_line_MHz": 3.87}, "H1": {"Vzz_1e21_V_per_m2": 3.49, "asymmetry": 0.18, "isotope": "2H", "quadrupole_coupling_size_MHz": 0.241, "highest_NQR_line_MHz": 0.192}, "H2": {"Vzz_1e21_V_per_m2": 3.06, "asymmetry": 0.16, "isotope": "2H", "quadrupole_coupling_size_MHz": 0.212, "highest_NQR_line_MHz": 0.167}, "H3": {"Vzz_1e21_V_per_m2": 3.63, "asymmetry": 0.18, "isotope": "2H", "quadrupole_coupling_size_MHz": 0.251, "highest_NQR_line_MHz": 0.2}, "H4": {"Vzz_1e21_V_per_m2": 3.7, "asymmetry": 0.14, "isotope": "2H", "quadrupole_coupling_size_MHz": 0.255, "highest_NQR_line_MHz": 0.201}, "H5": {"Vzz_1e21_V_per_m2": 2.71, "asymmetry": 0.09, "isotope": "2H", "quadrupole_coupling_size_MHz": 0.187, "highest_NQR_line_MHz": 0.145}, "H6": {"Vzz_1e21_V_per_m2": 2.67, "asymmetry": 0.07, "isotope": "2H", "quadrupole_coupling_size_MHz": 0.185, "highest_NQR_line_MHz": 0.141}, "H7": {"Vzz_1e21_V_per_m2": 2.55, "asymmetry": 0.06, "isotope": "2H", "quadrupole_coupling_size_MHz": 0.176, "highest_NQR_line_MHz": 0.135}, "H8": {"Vzz_1e21_V_per_m2": 2.79, "asymmetry": 0.07, "isotope": "2H", "quadrupole_coupling_size_MHz": 0.193, "highest_NQR_line_MHz": 0.148}, "H9": {"Vzz_1e21_V_per_m2": 2.91, "asymmetry": 0.07, "isotope": "2H", "quadrupole_coupling_size_MHz": 0.201, "highest_NQR_line_MHz": 0.154}, "H10": {"Vzz_1e21_V_per_m2": 2.66, "asymmetry": 0.05, "isotope": "2H", "quadrupole_coupling_size_MHz": 0.184, "highest_NQR_line_MHz": 0.14}}}, "ground_state": {"method": "r²SCAN+rVV10", "program": "our DFT code", "energy_above_hull_meV_per_atom": 80, "magnetic_order": "none"}, "notes_on_the_results": {"notes": ["By Löwdin's projections, N1's p orbital along the axis of Vzz holds 1.73 electrons, and the two across it 1.27 each on average; N3's p orbital along the axis of Vzz holds 1.10 electrons, and the two across it 1.50 each on average; N5's p orbital along the axis of Vzz holds 1.64 electrons, and the two across it 1.15 each on average. These counts move charge from anions to cations, so they compare only between sites with like neighbours, and to about 0.03 electron. In our tests such counts followed large changes of a gradient, but not always those of about 10%."]}, "run_times": {"this_property": ["Our DFT code, r²SCAN+rVV10 single point with electric field gradients (78 atoms, 72 k-points): 28 s on 16 vCPUs (Intel Xeon).", "Our DFT code, r²SCAN+rVV10 single point (78 atoms, 72 k-points): 59 s on 16 vCPUs (Intel Xeon).", "Together these used 23 vCPU-minutes."]}}